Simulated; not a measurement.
{"formula": "DyPt2Ge2", "space_group": "P4/nmm", "property": "relaxed structure and formation energy", "method": {"name": "r²SCAN", "program": "our DFT code", "known_error": "On compounds of trivalent lanthanides with 4f in the core in our tests, it missed measured volumes by 1.5% and five formation enthalpies by 0.1 eV per atom on average. Its competing phases and elements may have used one too. Put on one zero, their energies agreed within 0.13 meV per atom in nine of ten, but about one magnetic run in fifty ended in another state."}, "notes": ["A learned potential took the relaxation's first steps, and DFT finished it. No distortion of lower symmetry was looked for, except any that an order of spins or orbitals brings, so the crystal may be unstable against one.", "The values with spin–orbit coupling rest on a further run, with no atom moved. All the others leave it out. In our tests on six compounds, our DFT code and VASP differed by 0.01 eV per atom on average in the coupling's effect on the formation energy. The coupling's change in the states at the Fermi level is from a coarse mesh of k-points, which in our tests left it up to 0.06 per eV per atom off.", "The hull is built from a list of measured and predicted phases of these elements, in the same method. Most of those were relaxed by a learned potential and then loosely by DFT, which in a few left the potential's cell as it was.", "The states at the Fermi level are averaged over about 0.1 eV.", "A label such as Pt1 counts that element's sites, in the structure's order.", "The formation energy is relative to hcp Dy (taken without spin, though weak 5d moments would lower it by about 20 meV per atom), fcc Pt and diamond Ge.", "The relaxed crystal is itself among the listed phases, one from the Materials Project.", "Dy is calculated as trivalent, with its 4f electrons held in the core, so their moment and levels are left out. Its PAW file is pslibrary's, regenerated with an added f projector that was set by agreement with VASP.", "Holding 4f in the core leaves false steps in formation energy from one lanthanide to the next. The energy above the hull mostly cancels these steps. A frozen 4f shell overstates the lanthanides' contraction. In our r²SCAN tests against measured cells, insulators' volumes were typically 2% too large with Pr or Nd and 1 to 2% too small with Dy to Tm, against 0.5% too large with Y, La or Lu.", "Its values with spin–orbit coupling are our DFT code's without it, plus the changes that VASP finds in r²SCAN, since our DFT code can't add it with our PAW files that hold 4f electrons in the core."], "structure": {"origin_choice": 2, "cell": {"a": 4.274, "c": 10.042}, "sites": [["Dy", "2c", 0.25, 0.25, 0.2485], ["Pt", "2a", 0.75, 0.25, 0], ["Pt", "2c", 0.25, 0.25, 0.6267], ["Ge", "2b", 0.75, 0.25, 0.5], ["Ge", "2c", 0.25, 0.25, 0.8669]], "relaxed_in": "r²SCAN", "before_relaxation": {"source": "a calculated one from the Open Quantum Materials Database", "space_group": "P4/nmm", "origin_choice": 2, "cell": {"a": 4.296, "c": 10.208}, "sites": [["Dy", "2c", 0.25, 0.25, 0.2463], ["Pt", "2a", 0.75, 0.25, 0], ["Pt", "2c", 0.25, 0.25, 0.6301], ["Ge", "2b", 0.75, 0.25, 0.5], ["Ge", "2c", 0.25, 0.25, 0.867]]}}, "values": {"formation_energy_eV_per_atom": -0.936, "energy_above_hull_meV_per_atom": 16, "band_gap_eV": 0.0, "states_at_fermi_level_per_eV_per_atom": 0.51, "unenhanced_sommerfeld_coefficient_mJ_per_K2_per_mol_of_atoms": 1.2, "density_g_per_cm3": 12.63, "volume_Å3_per_atom": 18.35, "magnetic_order_without_4f_moments": "none", "formation_energy_with_spin_orbit_eV_per_atom": -0.91, "band_gap_with_spin_orbit_eV": 0.0, "states_at_fermi_level_with_spin_orbit_per_eV_per_atom": 0.52, "dimensions_of_bonding": 3, "is_polar": false, "nearest_neighbours_Å": {"Pt–Ge": 2.41, "Dy–Ge": 3.24}, "neighbours": {"Dy": "8 Ge (4 at 3.24 and 4 at 3.31 Å) and 8 Pt (4 at 3.27 and 4 at 3.29 Å) [1 more Ge at 3.83 Å]", "Pt1": "4 Ge at 2.52 Å, 4 Pt at 3.02 Å and 4 Dy at 3.29 Å", "Pt2": "5 Ge (1 at 2.41 and 4 at 2.49 Å) and 4 Dy at 3.27 Å", "Ge1": "4 Pt at 2.49 Å, 4 Ge at 3.02 Å and 4 Dy at 3.31 Å", "Ge2": "5 Pt (1 at 2.41 and 4 at 2.52 Å) and 4 Dy at 3.24 Å [1 more Dy at 3.83 Å]"}, "lowest_mixture_of_other_formulas": [{"formula": "DyPtGe", "space_group": "Pmmn", "share_of_atoms": 0.6, "formation_energy_eV_per_atom": -1.253, "structure_is_by_analogy": true}, {"formula": "PtGe", "space_group": "Pnma", "share_of_atoms": 0.4, "formation_energy_eV_per_atom": -0.471, "structure_is_from": "the Materials Project"}], "energy_above_that_mixture_meV_per_atom": 4}, "notes_on_the_results": {"notes": ["The crystal lies 16 meV per atom above another structure of this formula, one built by analogy with a form of LaPt₂Ge₂, in space group P2_1/c. That structure has a formation energy of −0.952 eV per atom and 18.4 Å³ per atom, and is listed with 20 atoms in its primitive cell. On its own mesh of k-points, that structure's gap is zero in r²SCAN.", "The DyPtGe in the mixture lies 8 meV per atom below a measured form, which is in space group Pnma (COD 1521737).", "No lower state came from starting with parallel or opposed spins. The first, coarse run had moments, which died in the relaxation."]}, "run_times": {"relaxation_and_ground_state": ["The learned potential PET-OMat, first guess at the structure, which DFT may not use (10 atoms): 12 s on 4 vCPUs (Intel Xeon).", "Our DFT code, r²SCAN single point, 9 runs (10 atoms): from 9 s (196 k-points, light settings) to 23 s (192 k-points, spin-polarised, light settings) on 4 vCPUs (AMD EPYC), summing to 2.3 min.", "Our DFT code, r²SCAN single point, 3 runs (20 atoms, spin-polarised, light settings): from 13 s (98 k-points) to 18 s (100 k-points) on 16 vCPUs (AMD EPYC), summing to 48 s.", "Our DFT code, r²SCAN relaxation, 2 runs (10 atoms, 196 k-points, spin-polarised, 7 steps): 18 to 20 s each on 16 vCPUs (AMD EPYC).", "Our DFT code, r²SCAN single point with band energies (10 atoms, 256 k-points, bands at 126 k-points): 10 s on 16 vCPUs (AMD EPYC)."]}}